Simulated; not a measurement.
{"formula": "C14H15N3O", "space_group": "P2_1", "property": "relaxed structure and formation energy", "method": {"name": "r²SCAN+rVV10", "program": "dft", "known_error": "On molecular and organic crystals with hydrogen in our tests, none with a Hubbard U, it put 14 formation energies 0.1 eV per atom below their measured enthalpies, and made volumes 5% too small, on average. Its competing phases and elements may have used any of our builds. Put on one zero, their energies agreed within 0.13 meV per atom in nine of ten, but about one magnetic run in fifty ended in another state."}, "notes": ["The hull is built from a list of measured and predicted phases of these elements, in the same method. Most of those were relaxed by a learned potential and then loosely by DFT, which in a few left the potential's cell as it was.", "The formation energy leaves out zero-point energy, which matters with so much hydrogen, and in our tests those of compounds rich in N–H bonds lay 0.06 to 0.19 eV per atom below their measured enthalpies.", "The cohesive energy is relative to free atoms, and not to free molecules.", "An organic compound can lie far above the hull and still keep, since its bonds change only over high barriers.", "The groups are judged by their atoms' distances, and leave out bonds to metals.", "A label such as C1 counts that element's sites, in the structure's order.", "The formation energy is relative to graphite, H₂ molecules, O₂ molecules and N₂ molecules.", "Our list of phases has no other structure of this formula, so none was compared.", "In a crystal of molecules, the gap in r²SCAN+rVV10 was typically 35 to 45% narrower than by G₀W₀ in our tests."], "values": {"formation_energy_eV_per_atom": -0.114, "energy_above_hull_meV_per_atom": 157, "cohesive_energy_eV_per_atom": 4.97, "band_gap_eV": 3.49, "gap_is_direct": true, "least_direct_gap_eV": 3.49, "density_g_per_cm3": 1.38, "volume_Å3_per_atom": 8.82, "magnetic_order": "none", "covalent_groups_of_non_metals_per_formula_unit": {"C14H15N3O": 1}, "dimensions_of_bonding": 0, "is_polar": true, "nearest_neighbours_Å": {"H–N": 1.02, "C–H": 1.08, "C–O": 1.25, "C–N": 1.33, "C–C": 1.39}, "neighbours": {"C1 and C8": "2 H at 1.09 to 1.10 Å (107 to 108° apart), 1 N at 1.44 to 1.46 Å and 1 C at 1.50 to 1.51 Å (N–C–C 110 to 115°)", "C2, C4, C6, C7, C11, C12 and C13": "1 H at 1.08 to 1.09 Å and 2 C at 1.39 to 1.40 Å (C–C–C 119 to 121°)", "C3": "1 O at 1.25 Å and 2 N at 1.36 Å", "C5 and C14": "3 C at 1.39 to 1.51 Å", "C9 and C10": "1 H at 1.09 Å, 1 N at 1.33 to 1.34 Å and 1 C at 1.39 Å (N–C–C 123 to 124°)", "H1, H2, H3, H4, H6, H7, H8, H10, H11, H12, H13, H14 and H15": "1 C at 1.08 to 1.10 Å", "H5": "1 N at 1.02 Å, facing 1 O at 2.01 Å (N–H···O 146°)", "H9": "1 N at 1.02 Å, facing 1 O at 1.85 Å (N–H···O 155°)", "O": "1 C at 1.25 Å", "N1 and N2": "1 H at 1.02 Å and 2 C at 1.36 to 1.46 Å (C–N–C 120 to 123°)", "N3": "2 C at 1.33 and 1.34 Å (117° apart)"}, "lowest_mixture_of_other_formulas": [{"formula": "C", "share_of_atoms": 0.394}, {"formula": "NH3", "space_group": "P2_13", "share_of_atoms": 0.242, "formation_energy_eV_per_atom": -0.365, "structure_is_from": "the Materials Project"}, {"formula": "NH3·H2O", "space_group": "Pbca", "share_of_atoms": 0.212, "formation_energy_eV_per_atom": -0.675}, {"formula": "CH4", "space_group": "I-43m", "share_of_atoms": 0.151, "formation_energy_eV_per_atom": -0.258, "structure_is_from": "the Materials Project"}], "energy_above_that_mixture_meV_per_atom": 157}, "structure": {"cell": {"a": 4.554, "b": 23.707, "c": 5.616, "beta": 106.26}, "sites": [["C", "2a", -0.0057, 0, 0.4592], ["C", "2a", 0.1432, 0.2615, 0.6421], ["C", "2a", 0.1654, 0.9346, 0.8122], ["C", "2a", 0.1956, 0.2338, 0.8686], ["C", "2a", 0.2333, 0.5472, 0.5711], ["C", "2a", 0.2382, 0.582, 0.3721], ["C", "2a", 0.309, 0.3097, 0.6221], ["C", "2a", 0.2945, 0.8831, 0.2025], ["C", "2a", 0.3258, 0.128, 0.3616], ["C", "2a", 0.4523, 0.5563, 0.7965], ["C", "2a", 0.4144, 0.2548, 0.0742], ["C", "2a", 0.4209, 0.8032, 0.9458], ["C", "2a", 0.4627, 0.6232, 0.4063], ["C", "2a", 0.4708, 0.8309, 0.1717], ["H", "2a", 0.0272, 0.7455, 0.5197], ["H", "2a", 0.0209, 0.4814, 0.7224], ["H", "2a", 0.0675, 0.5775, 0.1936], ["H", "2a", 0.0685, 0.1959, 0.8842], ["H", "2a", 0.1518, 0.4029, 0.0291], ["H", "2a", 0.17, 0.8746, 0.3391], ["H", "2a", 0.2272, 0.0158, 0.5353], ["H", "2a", 0.1426, 0.159, 0.3304], ["H", "2a", 0.2761, 0.4563, 0.3457], ["H", "2a", 0.2693, 0.3309, 0.4443], ["H", "2a", 0.2512, 0.8195, 0.7847], ["H", "2a", 0.4539, 0.5299, 0.9555], ["H", "2a", 0.4775, 0.6507, 0.256], ["H", "2a", 0.4582, 0.9168, 0.279], ["H", "2a", 0.456, 0.2339, 0.252], ["O", "2a", 0.4416, 0.9405, 0.8255], ["N", "2a", 0.0626, 0.4581, 0.3697], ["N", "2a", 0.0741, 0.9029, -0.02], ["N", "2a", 0.3302, 0.0958, 0.1681]], "relaxed_in": "r²SCAN+rVV10", "before_relaxation": {"source": "a measured one from the Crystallography Open Database", "space_group": "P2_1", "cell": {"a": 4.595, "b": 24.212, "c": 5.731, "beta": 106.63}, "sites": [["C", "2a", 0.0084, 0, 0.4923], ["C", "2a", 0.1455, 0.2641, 0.6346], ["C", "2a", 0.1784, 0.936, 0.839], ["C", "2a", 0.2028, 0.2373, 0.8554], ["C", "2a", 0.2123, 0.5474, 0.5401], ["C", "2a", 0.2167, 0.5814, 0.3457], ["C", "2a", 0.3041, 0.3108, 0.6159], ["C", "2a", 0.3088, 0.8841, 0.2185], ["C", "2a", 0.37, 0.1304, 0.3894], ["C", "2a", 0.4194, 0.558, 0.7629], ["C", "2a", 0.42, 0.2576, 0.0554], ["C", "2a", 0.4227, 0.8052, 0.9663], ["C", "2a", 0.4282, 0.6231, 0.3831], ["C", "2a", 0.477, 0.8324, 0.1854], ["H", "2a", 0.0037, 0.7501, 0.5039], ["H", "2a", 0.0138, 0.4819, 0.6668], ["H", "2a", 0.0762, 0.576, 0.1898], ["H", "2a", 0.0927, 0.2049, 0.8696], ["H", "2a", 0.1038, 0.3965, 0.0268], ["H", "2a", 0.2017, 0.8766, 0.3424], ["H", "2a", 0.2188, 0.0141, 0.5533], ["H", "2a", 0.2246, 0.1593, 0.3666], ["H", "2a", 0.2362, 0.4509, 0.348], ["H", "2a", 0.2636, 0.329, 0.463], ["H", "2a", 0.2746, 0.8193, 0.8275], ["H", "2a", 0.4137, 0.5354, 0.8972], ["H", "2a", 0.4351, 0.6468, 0.2527], ["H", "2a", 0.4597, 0.9135, 0.2834], ["H", "2a", 0.4616, 0.2391, 0.2075], ["O", "2a", 0.4525, 0.9417, 0.8514], ["N", "2a", 0.0472, 0.46, 0.3367], ["N", "2a", 0.0897, 0.9046, 0.0005], ["N", "2a", 0.3708, 0.0984, 0.1995]]}}, "measured": ["Measured at 120 K: a = 4.595 Å, b = 24.212 Å, c = 5.731 Å and β = 106.63° (Offiler et al., Chemical communications (Cambridge, England), 2017; COD 7119522). The relaxed volume is 4.7% smaller. In the measured cell, the relaxed fractional coordinates put every atom but H within 0.23 Å of its measured place, and every H within 0.38 Å. A measured place of H is often rough, above all where it was found with X-rays, which hardly see H and put it too near the atom that it is bonded to."], "notes_on_the_results": {"notes": ["DFT reaches this structure both by itself and after a learned potential has taken the relaxation's first steps. No distortion of lower symmetry was looked for, except any that an order of spins or orbitals brings, so the crystal may be unstable against one.", "The strongest bonds, judged by their lengths, form separate C₁₄H₁₅ON₃ groups, and the shortest contact between those is H–O at 1.85 Å. Between atoms other than H it is O–N at 2.80 Å.", "No moments survive from a start with parallel spins.", "The band gap is direct, at Γ."]}, "run_times": {"relaxation_and_ground_state": ["The learned potential PET-MAD, first guess at the structure, which DFT may not use (66 atoms): 45 s on 4 vCPUs (AMD EPYC).", "r²SCAN+rVV10 single point, 2 runs (66 atoms, 20 k-points, spin-polarised): 21 to 27 s each on 16 vCPUs (AMD EPYC).", "r²SCAN+rVV10 relaxation, 3 runs (66 atoms): from 31 s (20 k-points, 16 steps) to 60 s (20 k-points, 13 steps) on 16 vCPUs (AMD EPYC), summing to 2.1 min.", "r²SCAN+rVV10 single point with band energies, 3 runs (66 atoms, 20 k-points): from 13 s (bands at 8 k-points) to 44 s (bands at 81 k-points) on 16 vCPUs (AMD EPYC), summing to 71 s.", "Together these used 68 vCPU-minutes."]}}